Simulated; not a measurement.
{"formula": "ZrRu", "space_group": "Pm-3m", "property": "phonon spectrum", "method": {"name": "harmonic phonons by finite displacements in r²SCAN", "program": "The DFT code for the forces and phonopy 4.13 for the interpolation, with our own scripts for the force constants and sums", "known_error": "In our tests on crystals that r²SCAN makes metals without moments, the entropy at 298 K was typically 2% from the measured one and at worst 13% too low (13 crystals), the highest optical frequency at Γ, without any longitudinal shift, typically 4% and at worst 14% (14), and the zone's boundary wasn't tested."}, "notes": ["The force constants are from frozen waves at 10 distinct wavevectors, on a superlattice that is at least 13 Å across.", "The electrons are smeared by 0.15 eV, which weakens any anomaly that comes from the Fermi surface.", "The sums over the modes are given whether or not the crystal survives to each temperature, and leave out anharmonicity, thermal expansion and the electrons' part.", "The k-points can move a metal's low modes far: in our tests a denser mesh raised one by half in one metal, and made a large imaginary one real in another.", "An instability that the Fermi surface causes between the calculated wavevectors could be missed, as could a weak one to a uniform strain.", "The Debye temperature is that of a Debye spectrum with the same mean frequency, and can lie far from the usual one, which rests on the sound waves.", "The dispersion's lines are in the reciprocal axes of the conventional cell, and run from Γ up to the wave that doubles the primitive cell. A point with * is interpolated, which is least sure for the lowest branches, and can make a real mode imaginary."], "structure": {"cell": {"a": 3.259}, "sites": [["Zr", "1a", 0, 0, 0], ["Ru", "1b", 0.5, 0.5, 0.5]], "relaxed_in": "r²SCAN", "starting_structure": "a measured one from the Crystallography Open Database"}, "values": {"has_imaginary_modes": false, "highest_frequency_cm-1": 282, "optical_frequencies_at_gamma_cm-1": [188, 188, 188], "frequencies_at_zone_boundary_cm-1": {"X": [111, 111, 157, 157, 190, 282], "M": [136, 153, 172, 172, 226, 226], "R": [193, 193, 193, 217, 217, 217]}, "dispersion_cm-1": {"(ζ, 0, 0)": {"ζ = 0": [0, 0, 0, 188, 188, 188], "ζ = 1/8*": [35, 35, 75, 186, 186, 199], "ζ = 1/4": [69, 69, 138, 177, 177, 230], "ζ = 3/8*": [98, 98, 165, 165, 177, 265], "ζ = 1/2": [111, 111, 157, 157, 190, 282]}, "(ζ, ζ, 0)": {"ζ = 0": [0, 0, 0, 188, 188, 188], "ζ = 1/8*": [49, 60, 98, 183, 194, 199], "ζ = 1/4": [96, 117, 168, 172, 208, 213], "ζ = 3/8*": [128, 156, 159, 180, 221, 222], "ζ = 1/2": [136, 153, 172, 172, 226, 226]}, "(ζ, ζ, ζ)": {"ζ = 0": [0, 0, 0, 188, 188, 188], "ζ = 1/8*": [70, 70, 116, 192, 192, 198], "ζ = 1/4": [137, 137, 179, 201, 201, 203], "ζ = 3/8*": [179, 179, 182, 209, 209, 215], "ζ = 1/2": [193, 193, 193, 217, 217, 217]}}, "density_of_states": {"bin_width_cm-1": 20, "percent_of_modes": [0, 0, 1, 2, 3, 6, 8, 11, 28, 16, 12, 10, 3, 1, 0]}, "mean_frequency_cm-1": 173, "mean_frequency_by_element_cm-1": {"Zr": 180, "Ru": 165}, "debye_temperature_of_the_mean_frequency_K": 331, "widest_gap_cm-1": 0, "zero_point_energy_meV_per_atom": 32.1, "vibrational_free_energy_meV_per_atom": {"50 K": 32, "100 K": 29, "200 K": 13, "298 K": -15, "600 K": -141, "1000 K": -369}, "vibrational_entropy_J_per_K_mol_atoms": {"50 K": 1.8, "100 K": 8.9, "200 K": 22.1, "298 K": 31.2, "600 K": 48.0, "1000 K": 60.7}, "isochoric_heat_capacity_J_per_K_mol_atoms": {"50 K": 5.2, "100 K": 15.3, "200 K": 21.8, "298 K": 23.5, "600 K": 24.6, "1000 K": 24.8}, "isochoric_specific_heat_at_298_K_J_per_g_K": 0.244, "mean_on_site_force_constant_N_per_m": {"Zr": 188, "Ru": 169}, "rms_displacement_along_one_axis_at_298_K_Å": {"Zr": 0.062, "Ru": 0.06}, "rms_displacement_along_one_axis_at_0_K_Å": {"Zr": 0.034, "Ru": 0.033}}, "ground_state": {"method": "r²SCAN", "program": "dft", "energy_above_hull_meV_per_atom": 0, "magnetic_order": "none"}, "notes_on_the_results": {"notes": ["The zone's boundary is listed only where a wave doubles the cell. The softest mode there has 100% of its kinetic energy on Zr, and moves the atoms mostly across the wavevector. Zr moves furthest.", "The spectrum has no gap wider than 6 cm⁻¹."]}, "run_times": {"this_property": ["r²SCAN single point (2 atoms, 6,912 k-points): 8 s on 4 vCPUs (AMD EPYC).", "r²SCAN single point, 11 runs: from 18 s (2 atoms, 6,912 k-points) to 62 s (8 atoms, 1,728 k-points) on 16 vCPUs, summing to 7.1 min.", "phonopy, phonon spectrum and thermal properties from given force constants (2 atoms): 2 s on 4 vCPUs (AMD EPYC).", "phonopy, phonon density of states from given force constants (2 atoms): 2 s on 4 vCPUs (AMD EPYC).", "phonopy, phonon dispersion from given force constants (2 atoms): 2 s on 4 vCPUs (AMD EPYC).", "Together these used 1.9 vCPU-hours."]}}